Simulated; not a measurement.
{"formula": "W2MoS6", "space_group": "P3m1", "property": "dielectric response", "method": {"name": "r²SCAN perturbation theory for the field, and r²SCAN+rVV10 finite displacements for the vibrations, at 0 K", "program": "dft", "known_error": "In our tests against measurements, in r²SCAN, electronic permittivities over 5, in transition metals' compounds, were typically 16% too high (12 crystals), and static ones under 20 in those compounds were 13% off (10, mostly measured at room temperature)."}, "notes": ["In our tests on crystals that have gaps under 1.5 eV and no Pb or Bi, the electronic permittivity was up to 40% off.", "The indices and the reflectance, at normal incidence, hold well below the gap and above the vibrations, and the polarisability is by Clausius and Mossotti's relation. A single permittivity is a mean over directions, and the single index and the reflectance follow from the mean electronic permittivity. The principal indices are listed lowest first, and the birefringence is their spread.", "Tensors have x along a and y in the plane of a and b, and a Born tensor is that of the atom at its site's listed position, with a row for each direction of the field. An element's sites are numbered in the structure's order.", "The listed frequencies are harmonic, at Γ and transverse, with each degenerate set given once. Stability away from Γ wasn't calculated.", "The values leave out spin–orbit coupling."], "caution": "Some of these results are doubtful; see the notes after them.", "values": {"static_permittivity": 10.5, "electronic_permittivity": 10.5, "ionic_permittivity": 0.04, "refractive_index": 3.24, "principal_refractive_indices": [2.208, 3.646, 3.646], "birefringence": 1.439, "reflectance_below_the_gap": 0.279, "electronic_polarisability_Å3_per_formula_unit": 30.5, "static_permittivity_tensor": [[13.4, 0, 0], [0, 13.4, 0], [0, 0, 4.88]], "electronic_permittivity_tensor": [[13.3, 0, 0], [0, 13.3, 0], [0, 0, 4.87]], "born_charges_e": [{"site": "W1", "mean": -0.35, "tensor": [[-0.4, 0, 0], [0, -0.4, 0], [0, 0, -0.25]]}, {"site": "W2", "mean": -0.38, "tensor": [[-0.42, 0, 0], [0, -0.42, 0], [0, 0, -0.3]]}, {"site": "Mo", "mean": -0.7, "tensor": [[-0.87, 0, 0], [0, -0.87, 0], [0, 0, -0.36]]}, {"site": "S1", "mean": 0.19, "tensor": [[0.21, 0, 0], [0, 0.21, 0], [0, 0, 0.15]]}, {"site": "S2", "mean": 0.19, "tensor": [[0.21, 0, 0], [0, 0.21, 0], [0, 0, 0.14]]}, {"site": "S3", "mean": 0.18, "tensor": [[0.2, 0, 0], [0, 0.2, 0], [0, 0, 0.13]]}, {"site": "S4", "mean": 0.36, "tensor": [[0.43, 0, 0], [0, 0.43, 0], [0, 0, 0.2]]}, {"site": "S5", "mean": 0.35, "tensor": [[0.44, 0, 0], [0, 0.44, 0], [0, 0, 0.17]]}, {"site": "S6", "mean": 0.17, "tensor": [[0.2, 0, 0], [0, 0.2, 0], [0, 0, 0.11]]}], "infrared_active_frequencies_cm-1": [5, 22, 35, 41, 285, 296, 297, 356, 356, 385, 412, 422, 425, 439, 441, 473], "permittivity_that_each_adds": [0.0, 0.0, 0.0, 0.0, 0.0, 0.0, 0.0, 0.01, 0.0, 0.03, 0.0, 0.0, 0.0, 0.0, 0.0, 0.0], "other_optical_frequencies_cm-1": [], "highest_polar_longitudinal_frequency_cm-1": 473}, "structure": {"cell": {"a": 3.17, "c": 19.295}, "sites": [["W", "1a", 0, 0, 0], ["W", "1b", "1/3", "2/3", 0.3237], ["Mo", "1a", 0, 0, 0.6467], ["S", "1a", 0, 0, 0.2427], ["S", "1a", 0, 0, 0.4047], ["S", "1b", "1/3", "2/3", 0.081], ["S", "1b", "1/3", "2/3", 0.566], ["S", "1b", "1/3", "2/3", 0.7274], ["S", "1b", "1/3", "2/3", 0.919]], "relaxed_in": "r²SCAN+rVV10", "starting_structure": "a calculated one from the Alexandria database"}, "ground_state": {"method": "r²SCAN+rVV10", "program": "dft", "energy_above_hull_meV_per_atom": 8, "magnetic_order": "none"}, "notes_on_the_results": {"notes": ["The lowest optical vibration's kinetic energy is 36% W, 33% S and 31% Mo, and the highest one's 60% S and 39% Mo.", "The lowest frequency is too near zero to tell whether the crystal would distort, since for such a vibration a real one under 20 cm⁻¹ can't be told from an imaginary one.", "In this method a strain lowers the structure's energy, so it is mechanically unstable, and these values are for it undistorted.", "The remaining notes are on the crystal's structure and ground state.", "At its size, the gap in r²SCAN+rVV10 is typically 20 to 40% too narrow, by our tests, and can be under half the real one."]}, "run_times": {"this_property": ["r²SCAN+rVV10 finite-difference Γ-point phonons with their ground state (9 atoms, 144 k-points): 51 s on 16 vCPUs (AMD EPYC).", "r²SCAN DFPT permittivity and Born charges with their ground state (9 atoms, 144 k-points, further k-points of its own for the field's response): 28 s on 16 vCPUs (AMD EPYC).", "Together these used 21 vCPU-minutes."]}}